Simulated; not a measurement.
{"formula": "Zn2GaAsO6", "space_group": "C2/c", "property": "infrared spectrum", "method": {"name": "r²SCAN, from the harmonic vibrations at Γ and the Born charges", "program": "dft", "known_error": "In our tests of r²SCAN on 200 measured infrared and Raman lines of 41 crystals, half of the frequencies were within 1.6% and nine in ten within 7%, soft ones worst, but no intensity was compared with a measurement."}, "notes": ["By symmetry, the optical modes are 14Ag + 16Bg, seen in Raman spectra alone; and 13Au + 14Bu, seen in infrared spectra alone.", "Only a few kinds of bond are examined in naming a mode's motion, so it may also stretch others.", "The lines are at their harmonic, transverse frequencies. Stability away from Γ wasn't calculated. Intensities are areas, averaged over directions and for a mole of the formula as it's written. A relative one has the largest as 100, and is null where symmetry forbids the line. Brackets give the direction of the field that is absorbed. Only the main shares of the kinetic energy are given.", "The remaining notes are on the crystal's structure and ground state.", "The gap in r²SCAN is typically 20 to 30% too narrow, by our tests."], "structure": {"cell": {"a": 9.515, "b": 8.683, "c": 5.108, "beta": 97.12}, "sites": [["Zn", "8f", 0.1846, 0.0968, 0.293], ["Ga", "4e", 0, 0.4123, 0.25], ["As", "4e", 0, 0.7642, 0.25], ["O", "8f", 0.102, 0.2611, 0.0728], ["O", "8f", 0.1066, 0.4097, 0.6214], ["O", "8f", 0.123, 0.1034, 0.6436]], "relaxed_in": "r²SCAN", "starting_structure": "a calculated one from the Alexandria database"}, "values": {"infrared_active_lines": 27, "strongest_line_cm-1": 535, "its_intensity_km_per_mol": 1073, "total_intensity_km_per_mol": 6376, "highest_polar_longitudinal_frequency_cm-1": 781, "lines": [{"frequency_cm-1": 99, "symmetry": "Bg", "relative_intensity": null, "raman_active": true, "kinetic_energy": "Zn 68%"}, {"frequency_cm-1": 116, "symmetry": "Bu (⊥ b)", "relative_intensity": 4, "raman_active": false, "kinetic_energy": "Zn 39%, Ga 25%, O 21%"}, {"frequency_cm-1": 128, "symmetry": "Bg", "relative_intensity": null, "raman_active": true, "kinetic_energy": "Ga 39%, Zn 31%, As 15%"}, {"frequency_cm-1": 132, "symmetry": "Ag", "relative_intensity": null, "raman_active": true, "kinetic_energy": "Zn 88%"}, {"frequency_cm-1": 133, "symmetry": "Bu (⊥ b)", "relative_intensity": 7, "raman_active": false, "kinetic_energy": "Zn 42%, O 35%, Ga 17%"}, {"frequency_cm-1": 147, "symmetry": "Ag", "relative_intensity": null, "raman_active": true, "kinetic_energy": "Zn 74%, As 21%"}, {"frequency_cm-1": 150, "symmetry": "Au (∥ b)", "relative_intensity": 0, "raman_active": false, "kinetic_energy": "Zn 84%"}, {"frequency_cm-1": 153, "symmetry": "Bg", "relative_intensity": null, "raman_active": true, "kinetic_energy": "Zn 47%, Ga 20%, As 19%"}, {"frequency_cm-1": 163, "symmetry": "Bg", "relative_intensity": null, "raman_active": true, "kinetic_energy": "O 49%, Zn 20%, Ga 16%"}, {"frequency_cm-1": 165, "symmetry": "Bu (⊥ b)", "relative_intensity": 20, "raman_active": false, "kinetic_energy": "Zn 49%, O 28%, Ga 24%"}, {"frequency_cm-1": 170, "symmetry": "Ag", "relative_intensity": null, "raman_active": true, "kinetic_energy": "Zn 68%, Ga 22%"}, {"frequency_cm-1": 176, "symmetry": "Bg", "relative_intensity": null, "raman_active": true, "kinetic_energy": "Zn 39%, Ga 25%, As 22%"}, {"frequency_cm-1": 193, "symmetry": "Au (∥ b)", "relative_intensity": 0, "raman_active": false, "kinetic_energy": "Zn 80%"}, {"frequency_cm-1": 208, "symmetry": "Bu (⊥ b)", "relative_intensity": 7, "raman_active": false, "kinetic_energy": "Ga 45%, Zn 39%"}, {"frequency_cm-1": 240, "symmetry": "Au (∥ b)", "relative_intensity": 8, "raman_active": false, "kinetic_energy": "Zn 65%, O 16%"}, {"frequency_cm-1": 246, "symmetry": "Bg", "relative_intensity": null, "raman_active": true, "kinetic_energy": "Zn 51%, Ga 37%"}, {"frequency_cm-1": 250, "symmetry": "Ag", "relative_intensity": null, "raman_active": true, "kinetic_energy": "Ga 42%, O 26%, Zn 17%"}, {"frequency_cm-1": 267, "symmetry": "Ag", "relative_intensity": null, "raman_active": true, "kinetic_energy": "O 63%, As 23%"}, {"frequency_cm-1": 277, "symmetry": "Au (∥ b)", "relative_intensity": 8, "raman_active": false, "kinetic_energy": "O 78%"}, {"frequency_cm-1": 286, "symmetry": "Bu (⊥ b)", "relative_intensity": 0, "raman_active": false, "kinetic_energy": "O 69%, As 19%"}, {"frequency_cm-1": 299, "symmetry": "Au (∥ b)", "relative_intensity": 15, "raman_active": false, "kinetic_energy": "Ga 34%, O 34%, As 24%"}, {"frequency_cm-1": 299, "symmetry": "Bg", "relative_intensity": null, "raman_active": true, "kinetic_energy": "O 78%"}, {"frequency_cm-1": 304, "symmetry": "Ag", "relative_intensity": null, "raman_active": true, "kinetic_energy": "Ga 30%, O 27%, Zn 24%"}, {"frequency_cm-1": 316, "symmetry": "Bu (⊥ b)", "relative_intensity": 23, "raman_active": false, "kinetic_energy": "As 35%, Ga 28%, O 19%"}, {"frequency_cm-1": 338, "symmetry": "Bg", "relative_intensity": null, "raman_active": true, "kinetic_energy": "O 37%, As 28%, Ga 24%"}, {"frequency_cm-1": 356, "symmetry": "Au (∥ b)", "relative_intensity": 50, "raman_active": false, "kinetic_energy": "O 62%, As 28%"}, {"frequency_cm-1": 362, "symmetry": "Bu (⊥ b)", "relative_intensity": 50, "raman_active": false, "kinetic_energy": "O 62%, As 15%"}, {"frequency_cm-1": 365, "symmetry": "Bg", "relative_intensity": null, "raman_active": true, "kinetic_energy": "O 56%, As 17%"}, {"frequency_cm-1": 385, "symmetry": "Bu (⊥ b)", "relative_intensity": 0, "raman_active": false, "kinetic_energy": "O 82%"}, {"frequency_cm-1": 386, "symmetry": "Ag", "relative_intensity": null, "raman_active": true, "kinetic_energy": "O 97%"}, {"frequency_cm-1": 406, "symmetry": "Bu (⊥ b)", "relative_intensity": 42, "raman_active": false, "kinetic_energy": "O 77%, As 17%"}, {"frequency_cm-1": 436, "symmetry": "Bg", "relative_intensity": null, "raman_active": true, "kinetic_energy": "O 76%"}, {"frequency_cm-1": 436, "symmetry": "Au (∥ b)", "relative_intensity": 70, "raman_active": false, "kinetic_energy": "O 85%"}, {"frequency_cm-1": 442, "symmetry": "Ag", "relative_intensity": null, "raman_active": true, "kinetic_energy": "O 98%"}, {"frequency_cm-1": 460, "symmetry": "Bg", "relative_intensity": null, "raman_active": true, "kinetic_energy": "O 96%"}, {"frequency_cm-1": 476, "symmetry": "Au (∥ b)", "relative_intensity": 31, "raman_active": false, "kinetic_energy": "O 92%"}, {"frequency_cm-1": 485, "symmetry": "Ag", "relative_intensity": null, "raman_active": true, "kinetic_energy": "O 87%"}, {"frequency_cm-1": 510, "symmetry": "Bu (⊥ b)", "relative_intensity": 75, "raman_active": false, "kinetic_energy": "O 80%"}, {"frequency_cm-1": 515, "symmetry": "Bg", "relative_intensity": null, "raman_active": true, "kinetic_energy": "O 78%, As 19%"}, {"frequency_cm-1": 529, "symmetry": "Ag", "relative_intensity": null, "raman_active": true, "kinetic_energy": "O 93%"}, {"frequency_cm-1": 535, "symmetry": "Bu (⊥ b)", "relative_intensity": 100, "raman_active": false, "kinetic_energy": "O 77%"}, {"frequency_cm-1": 558, "symmetry": "Au (∥ b)", "relative_intensity": 0, "raman_active": false, "kinetic_energy": "O 97%"}, {"frequency_cm-1": 565, "symmetry": "Bg", "relative_intensity": null, "raman_active": true, "kinetic_energy": "O 89%"}, {"frequency_cm-1": 581, "symmetry": "Au (∥ b)", "relative_intensity": 0, "raman_active": false, "kinetic_energy": "O 99%"}, {"frequency_cm-1": 602, "symmetry": "Ag", "relative_intensity": null, "raman_active": true, "kinetic_energy": "O 95%"}, {"frequency_cm-1": 603, "symmetry": "Bu (⊥ b)", "relative_intensity": 15, "raman_active": false, "kinetic_energy": "O 95%"}, {"frequency_cm-1": 619, "symmetry": "Ag", "relative_intensity": null, "raman_active": true, "kinetic_energy": "O 93%", "motion": "stretches As–O"}, {"frequency_cm-1": 625, "symmetry": "Bg", "relative_intensity": null, "raman_active": true, "kinetic_energy": "O 93%"}, {"frequency_cm-1": 626, "symmetry": "Au (∥ b)", "relative_intensity": 12, "raman_active": false, "kinetic_energy": "O 98%"}, {"frequency_cm-1": 678, "symmetry": "Bg", "relative_intensity": null, "raman_active": true, "kinetic_energy": "O 92%", "motion": "stretches As–O"}, {"frequency_cm-1": 696, "symmetry": "Bu (⊥ b)", "relative_intensity": 19, "raman_active": false, "kinetic_energy": "O 95%", "motion": "stretches As–O"}, {"frequency_cm-1": 699, "symmetry": "Au (∥ b)", "relative_intensity": 2, "raman_active": false, "kinetic_energy": "O 97%"}, {"frequency_cm-1": 706, "symmetry": "Ag", "relative_intensity": null, "raman_active": true, "kinetic_energy": "O 97%"}, {"frequency_cm-1": 712, "symmetry": "Bg", "relative_intensity": null, "raman_active": true, "kinetic_energy": "O 96%"}, {"frequency_cm-1": 732, "symmetry": "Bu (⊥ b)", "relative_intensity": 17, "raman_active": false, "kinetic_energy": "O 95%", "motion": "stretches As–O"}, {"frequency_cm-1": 746, "symmetry": "Au (∥ b)", "relative_intensity": 15, "raman_active": false, "kinetic_energy": "O 96%", "motion": "stretches As–O"}, {"frequency_cm-1": 749, "symmetry": "Ag", "relative_intensity": null, "raman_active": true, "kinetic_energy": "O 97%", "motion": "stretches As–O"}]}, "ground_state": {"method": "r²SCAN", "program": "dft", "energy_above_hull_meV_per_atom": 37, "magnetic_order": "none"}, "notes_on_the_results": {"notes": ["The Born charges, as means over directions and each element's atoms, are 2.25 for Zn, 3.12 for Ga, 4.49 for As and −2.02 for O. A line's dipole needn't follow from the mean Born charges, since their principal values run from 2.27 to 3.60 for Ga and from −2.74 to −1.26 for O."]}, "run_times": {"this_property": ["r²SCAN DFPT Γ-point phonons, permittivity and Born charges with their ground state (20 atoms, 72 k-points, further k-points of its own for the field's response): 88 s on 16 vCPUs (Intel Xeon)."]}}